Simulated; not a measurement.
{"formula": "Ca(BH4)2", "space_group": "P4_2/m", "property": "refractive index and optical absorption", "method": {"name": "r²SCAN by independent particles, moved to HSE06's gap, without excitons, local fields, phonons or spin–orbit coupling", "program": "dft", "known_error": "In our tests on 54 crystals with direct gaps over 1.2 eV, it missed the refractive index measured below the gap by 3% on average, while Abbe numbers were about a quarter too high, and absorption near the edge was often only half the measured."}, "notes": ["The onsets share the error of HSE06's gap. In our tests on 19 crystals other than halides to which it gave over 6 eV, HSE06 missed the measured gap, mostly an edge of absorption, by 0.65 eV on average, and was usually too narrow.", "The remaining notes are on the crystal's structure and ground state.", "The gap in r²SCAN is typically 20 to 30% too narrow, by our tests."], "caution": "The crystal's structure or ground state is in some doubt; see the notes after the results.", "values": {"refractive_index_at_long_wavelengths": 1.65, "electronic_permittivity": 2.73, "refractive_index_at_589_nm": 1.67, "refractive_index_at_589_nm_by_polarisation": {"across c": 1.67, "along c": 1.68}, "birefringence_at_long_wavelengths": 0.014, "birefringence_at_589_nm": 0.015, "abbe_number": 44, "onset_of_direct_absorption_at_1_per_μm_eV": 6.83, "onset_above_band_gap_eV": 0.26, "onset_of_direct_absorption_at_10_per_μm_eV": 7.13, "direct_absorption_at_589_nm_per_μm": 0, "efficiency_of_an_ideal_solar_cell_0.5_μm_thick_by_direct_absorption_percent": 0.0}, "structure": {"cell": {"a": 6.685, "c": 4.373}, "sites": [["Ca", "2c", 0, 0.5, 0], ["B", "4j", 0.2792, 0.1844, 0], ["H", "4j", 0.0981, 0.1734, 0], ["H", "4j", 0.3336, 0.0111, 0], ["H", "8k", 0.2733, 0.6599, 0.2742]], "relaxed_in": "r²SCAN", "starting_structure": "a calculated one from the Materials Project"}, "ground_state": {"method": "r²SCAN", "program": "dft", "energy_above_hull_meV_per_atom": 9, "magnetic_order": "none"}, "notes_on_the_results": {"notes": ["Every transition is moved up by 0.94 eV, which makes the least direct gap 6.75 eV, as in HSE06. The band gap in HSE06 is 6.58 eV, and without phonons nothing is absorbed between the two.", "The transition across r²SCAN's least direct gap, at M, is allowed: its Kane energy 2|p|²/m is 1.05 eV, as a mean over polarisations (1.6 across c and 0.00 along c). That is summed over the 2 transitions within about 0.03 eV of the lowest.", "Some polarisation reaches 1 per μm at 6.79 eV, and at 7.02 eV all of them do, a spread of 0.23 eV. By axis, it is first reached at 6.79 eV across c and 7.02 eV along c.", "Up to 14 eV, the mean ε₂, smoothed by 0.1 eV, has peaks of 4.0 at 8.3 eV, 4.4 at 9.4 eV, 3.6 at 11.1 eV and 3.3 at 12.3 eV.", "The remaining notes are on the crystal's structure and ground state.", "The crystal's relaxation began in space group P-4 with 22 atoms in the primitive cell, and ended within 0.03 Å of the higher symmetry of space group P4_2/m.", "The crystal lies 9 meV per atom above another structure of this formula, one from the Materials Project in space group Fddd."]}, "run_times": {"this_property": ["HSE06 single point with band energies (22 atoms, 45 k-points, bands at 6 k-points): 8 s on 16 vCPUs (AMD EPYC).", "r²SCAN single point with independent-particle optics (22 atoms, 90 k-points, 45-point k-mesh for the optics, 88 bands, k·p interpolation between the k-points): 48 s on 4 vCPUs (Intel Xeon).", "r²SCAN single point with independent-particle optics (22 atoms, 90 k-points, 1 k-point for the optics, 48 empty bands): 11 s on 4 vCPUs (AMD EPYC).", "Together these used 6.1 vCPU-minutes."]}}